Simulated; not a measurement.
{"step": "Me-amd* + N2H4* → HMe-amd* + NH2NH*", "abbreviations": {"HMe-amd": "N,N'-dimethylacetamidine, C4H10N2", "Me-amd": "N,N'-dimethylacetamidinate, C4H9N2"}, "face": "Ru(10-11)", "about": "Part of a network of reactions for the thermal atomic layer deposition of Ru on itself. The slab was cut from the crystal at rev-vdW-DF2's lattice (a = 2.711, c = 4.276 Å), and is 6.5 Å thick, with its lowest 50% of atoms held. In rev-vdW-DF2 its surface energy is 10% above that of the lowest face that was tried, (0001). In rev-vdW-DF2's tests of this slab with Cl, CO and an adatom, a finer k-mesh than the energies' moved an energy of adsorption by up to 0.02 eV (1.0%), a wider cell (where the site was the same) by 0.008 eV (0.4%), and more held layers by 0.09 eV (4.8%), where the percentages are of those energies' mean size.", "method": "Plane-wave PAW DFT in our DFT code. rev-vdW-DF2 made the structures and vibrations, from starts that learned potentials proposed, and r²SCAN+rVV10, optB88-vdW and RPBE are single points on those structures. optB88-vdW is close kin to rev-vdW-DF2, so their agreement shows little, and RPBE has no dispersion, so it binds large fragments too weakly. A star marks what is adsorbed. Each fragment is alone in its cell on a clean face, where a film that grows is crowded and rough. Energies are electronic, with no zero-point energy unless they say so. The slab is Ru56, with its lowest 28 atoms held, in a cell of 0.93 nm² by 25 Å, with a dipole correction. Its k-mesh is 2×2 shifted for structures and 3×3 for energies, which are extrapolated from a Gaussian smearing of 0.2 eV. Each energy had a search for lower electronic states. rev-vdW-DF2's also tested for a magnet, and the other methods have spin only where it found one. Wavenumbers are with the slab held still, so by the reduced mass the stretch of a bond to one of its atoms is too low, by up to about half where that atom is much the lighter. Reactants and products are each at their lowest found, and apart, from runs that aren't among those timed here. Atoms count as bonded within 1.22 times the sum of their covalent radii plus 0.1 Å, and hollows of different stacking aren't told apart.", "search": "The learned potential PET-MAD began 18 scans and 40 guesses with the bonds half made, and refined the lowest, which it also tried at 24 other places. Another learned potential climbed from 32 copies of the lowest tops. DFT tried 4 of the lowest paths, and a lower one may exist. Moves between sites and conformers are taken to be faster than the step. One calculator jumped between all these structures, which is the likely cause of any warning on its trajectory's energy.", "known_errors": ["Against 15 barriers of small molecules on Ru, Rh, Ir and NiAl, derived from measurements (three are those of functionals that match molecular beams, one of them RPBE), the mean absolute error was 0.41 eV (46% of the mean size) in rev-vdW-DF2, 0.50 (55%) in r²SCAN+rVV10, 0.35 (39%) in optB88-vdW and 0.16 (18%) in RPBE. On average rev-vdW-DF2 put the 7 from the gas 0.56 eV (77%) too low, the 5 splittings on the surface 0.29 eV (31%) too low and the 3 recombinations 0.28 eV (22%) too high. In rev-vdW-DF2, 29 differences between them of over 0.2 eV (0.87 on average) were 58% off, and 86% had the right sign. So rev-vdW-DF2 missed our pass mark (0.2 eV and 25%, with differences under 50% off and 85% right in sign). RPBE met it. Trends between faces are barely tested. No measured case had a halogen, a precursor or a large ligand, or was on Mo or a silicide.", "A random 162 steps were searched again on PET-MAD alone, about three times as hard and from another seed. In rev-vdW-DF2 its top was over 0.1 eV lower (about 14% of a typical barrier) in 24, and that much higher in 11. Only 10 of the lower ones were converged saddles that lead to the products, and those were at most 0.5 eV lower.", "As a test of the program alone, VASP made r²SCAN+rVV10 single points on the same structures for 1099 steps of smaller fragments without spin. Its barriers differed from our DFT code's by a mean 0.004 eV (0.6% of their mean size), and by at most 0.03."], "outcome": "The top is a saddle that was converged on DFT's forces, with a negative curvature along its mode. DFT relaxations from its two sides gave the structures before and after it. Those could stop at 0.05 eV/Å, so either may be a shelf and no true minimum.", "top_above_the_reactants_eV": {"rev-vdW-DF2": 0.7, "r²SCAN+rVV10": 0.74, "optB88-vdW": 0.69, "RPBE": 0.84, "range": "0.15 eV, 20% of their mean size (0.05 eV without RPBE)"}, "reaction_energy_eV": {"rev-vdW-DF2": -0.4, "r²SCAN+rVV10": -0.44, "optB88-vdW": -0.38, "RPBE": -0.35, "range": "0.09 eV, 23% of their mean size (0.06 eV without RPBE)", "signs": "agree"}, "rates": {"about": "By transition-state theory, at kT/h over the highest in free energy of the top and the two sides, with no tunnelling, diffusion or count of equivalent paths. Where two fragments meet, a constant is per site, and is to be multiplied by both coverages. The adsorbate's atoms vibrate harmonically on a rigid slab, with imaginary modes and those under 50 cm⁻¹ raised to that, which understates the entropy of what is loosely bound.", "°C": [200, 300, 400], "forward": {"rev-vdW-DF2_zero_point_change_to_the_top_eV": -0.14, "rev-vdW-DF2_prefactor_over_the_top_at_300_°C_per_s": "1.3e+12", "log10_rate_constant_per_s": {"rev-vdW-DF2": [6.2, 7.2, 8.0], "r²SCAN+rVV10": [5.7, 6.9, 7.6], "optB88-vdW": [6.3, 7.3, 8.0], "RPBE": [4.7, 6.0, 6.9], "range": [1.6, 1.3, 1.1], "range_without_RPBE": [0.6, 0.4, 0.4]}}, "backward": {"rev-vdW-DF2_zero_point_change_to_the_top_eV": -0.17, "rev-vdW-DF2_prefactor_over_the_top_at_300_°C_per_s": "5.1e+12", "log10_rate_constant_per_s": {"rev-vdW-DF2": [2.7, 4.5, 5.8], "r²SCAN+rVV10": [1.9, 3.8, 5.2], "optB88-vdW": [3.1, 4.8, 6.0], "RPBE": [1.8, 3.7, 5.1], "range": [1.3, 1.1, 0.9], "range_without_RPBE": [1.2, 1.0, 0.8]}}}, "in_rev-vdW-DF2": {"apart": {"Me-amd*": "N to 2 Ru (×2); C to 2 Ru", "N2H4*": "N to 1 Ru (×2)", "HMe-amd*": "N to 2 Ru; C to 1 Ru; N to 1 Ru", "NH2NH*": "N to 2 Ru; N to 1 Ru"}, "along_the_path": {"before": {"eV_against_the_top_on_the_structures_mesh": -0.16, "parting_N19–H21_Å": 1.06, "forming_N11–H21_Å": 1.8, "bonded": "N to 2 Ru; C to 1 Ru; N to 1 Ru (×3)"}, "top": {"eV_against_the_top_on_the_structures_mesh": 0.0, "parting_N19–H21_Å": 1.31, "forming_N11–H21_Å": 1.3, "bonded": "N to 2 Ru; C to 1 Ru; N to 1 Ru (×3)"}, "after": {"eV_against_the_top_on_the_structures_mesh": -0.16, "parting_N19–H21_Å": 1.84, "forming_N11–H21_Å": 1.06, "bonded": "N to 2 Ru; C to 1 Ru; N to 1 Ru (×3)"}}, "at_the_top": {"bonds_to_the_slab_Å": {"N5–Ru(s)": [2.1, 2.13], "C6–Ru(s)": [2.19], "N11–Ru(s)": [2.12], "N16–Ru(s)": [2.18], "N19–Ru(s)": [2.11]}, "own_bonds_Å": {"C1–N5": 1.47, "N5–C6": 1.41, "C6–C7": 1.51, "C6–N11": 1.44, "N11–C12": 1.47, "N16–N19": 1.46, "N11–H21": 1.3, "N19–H21": 1.31}, "bader_charge_e": -0.6, "bader_charges_e": {"C1": 0.31, "N5": -1.02, "C6": 0.59, "C7": 0.02, "N11": -1.02, "C12": 0.3, "N16": -0.69, "N19": -0.72}, "work_function_eV": {"clean": 5.2, "with_it": 3.25}, "d_band_centre_of_the_bonded_atoms_when_clean_eV": -1.38, "largest_move_of_a_slab_atom_Å": 0.16, "wavenumbers_cm-1": "1170i 103 117 128 145 158 172 208 228 258 268 298 334 341 349 357 398 453 473 492 529 549 604 721 752 857 910 999 1011 1043 1065 1073 1078 1089 1119 1160 1209 1261 1279 1346 1374 1384 1395 1399 1403 1410 1415 1427 1448 1532 1618 2835 2879 2882 2895 2926 2949 2973 3007 3042 3258 3311 3351", "structure_Å": "C1 0.00 0.00 2.62; H2 0.44 0.97 2.89; H3 0.79 -0.61 2.16; H4 -0.35 -0.51 3.54; N5 -1.12 0.12 1.68; C6 -2.22 0.92 2.04; C7 -2.06 1.89 3.20; H8 -1.09 2.40 3.14; H9 -2.84 2.66 3.15; H10 -2.13 1.37 4.17; N11 -3.49 0.29 1.86; C12 -4.61 0.89 2.59; H13 -4.77 1.95 2.33; H14 -5.54 0.35 2.32; H15 -4.47 0.80 3.69; N16 -5.29 -2.58 2.06; H17 -5.39 -3.57 2.34; H18 -5.70 -1.98 2.79; N19 -3.88 -2.27 1.84; H20 -3.30 -2.91 2.40; H21 -3.60 -0.99 1.99; Ru(s) -1.33 1.60 0.16; Ru(s) -1.30 -1.18 0.05; Ru(s) -3.61 0.25 -0.26; Ru(s) -6.22 -2.48 0.08; Ru(s) -3.59 -2.49 -0.24"}}, "run_times": ["a search for a fragment's poses with the learned potential PET-MAD (71 atoms): 918 s on 16 vCPUs (Intel Xeon).", "a search for a step's saddles with the learned potential PET-MAD (77 atoms): 782 s on 16 vCPUs (Intel Xeon).", "rev-vdW-DF2 search for a saddle and its ends in our DFT code, with the learned potential PET-MAD choosing the steps, 2 runs (77 atoms): 625 to 1,549 s each on 16 vCPUs (AMD EPYC, Intel Xeon).", "rev-vdW-DF2 relaxation of a slab in our DFT code (56 atoms): 27 s on 16 vCPUs (AMD EPYC).", "rev-vdW-DF2 single point on a slab in our DFT code, with a search for lower electronic states, 3 runs (56 to 77 atoms): 19 to 473 s each on 16 vCPUs (AMD EPYC, Intel Xeon).", "r²SCAN+rVV10 single point on a slab in our DFT code, with a search for lower electronic states, 2 runs (56 to 77 atoms): 107 to 468 s each on 16 vCPUs (AMD EPYC, Intel Xeon).", "optB88-vdW single point on a slab in our DFT code, with a search for lower electronic states, 2 runs (56 to 77 atoms): 68 to 111 s each on 16 vCPUs (Intel Xeon).", "RPBE single point on a slab in our DFT code, with a search for lower electronic states, 2 runs (56 to 77 atoms): 29 to 95 s each on 16 vCPUs (AMD EPYC, Intel Xeon).", "searches for saddles and their ends with a learned potential, and not DFT (77 atoms): 22 s on one shared H100.", "rev-vdW-DF2 force constants of an adsorbate by finite differences in our DFT code, 4 runs (77 atoms): 458 to 1,236 s each on 16 vCPUs (AMD EPYC, Intel Xeon)."]}